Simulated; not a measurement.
{"formula": "CsPuSiS4", "space_group": "P-1", "property": "Bader charges", "method": {"name": "r²SCAN+rVV10, with Bader's analysis of the density", "program": "our DFT code", "known_error": "In our tests on over 100 crystals, our DFT code's and VASP's mean charges of an element differed by 0.01 e in the median, and by about 0.3 e at most, in perchlorates, where our DFT code's match a calculation with all the electrons."}, "notes": ["A Bader charge is not an oxidation state: in a salt it's usually smaller, and in an alloy it also counts how the atoms share the space.", "Our own script averages the atoms' charges, and gives any maximum of the density on a bond between two like atoms of a non-metal or metalloid to those atoms.", "The values leave out spin–orbit coupling.", "The remaining notes are on the crystal's structure and ground state.", "A partly filled 5f shell has several states in r²SCAN, and a calculation can end in one that is up to 0.1 eV per atom above the lowest, with another gap and another ranking of the magnetic orders. An order of the 5f electrons can distort a crystal far more here than it really does: in our tests it strained a cubic one by 3.5%.", "r²SCAN puts the filled 5f levels of plutonium too high and the empty ones too low, so the real gap may be much wider than r²SCAN's.", "With spin–orbit coupling a gap in r²SCAN+rVV10 is usually too narrow, so it needn't be nearer the real one than the gap without.", "r²SCAN+rVV10 can choose the wrong magnetic order, or give one to a crystal that really has none."], "caution": "The crystal's structure or ground state is in some doubt; see the notes after the results.", "structure": {"cell": {"a": 6.428, "b": 6.71, "c": 9.349, "alpha": 89.77, "beta": 70.76, "gamma": 84.72}, "sites": [["Cs", "2i", 0.2249, 0.2501, 0.0631], ["Pu", "2i", 0.2694, 0.2873, 0.5438], ["Si", "2i", 0.2912, 0.7468, 0.329], ["S", "2i", 0.0912, 0.7633, 0.1905], ["S", "2i", 0.0943, 0.7249, 0.5606], ["S", "2i", 0.4752, 0.5115, 0.7187], ["S", "2i", 0.4915, 0.9874, 0.3064]], "relaxed_in": "r²SCAN+rVV10", "starting_structure": "a calculated one from the Alexandria database"}, "values": {"mean_charges_e": {"Cs": 0.84, "Pu": 1.87, "Si": 2.7, "S": -1.35}, "mean_basin_volumes_Å3": {"Cs": 37.8, "Pu": 20.4, "Si": 5.4, "S": 31.3}}, "ground_state": {"method": "r²SCAN+rVV10", "program": "our DFT code", "energy_above_hull_meV_per_atom": 0, "magnetic_order": "ferromagnetic", "kind_of_order_is_decided_in_this_method": false}, "notes_on_the_results": {"notes": ["The remaining notes are on the crystal's structure and ground state.", "The crystal's relaxation began in space group P2_1/m with 14 atoms in the primitive cell, and didn't keep that symmetry.", "The ground state's moments on plutonium are the spins alone, without the orbital moments that spin–orbit coupling brings. The real moments on plutonium, and their order, may be quite different, or they may vanish.", "The magnetic order is undecided, since an order that lay near or below parallel spins in rougher runs has no final run on this structure."]}, "run_times": {"this_property": ["Our DFT code, r²SCAN+rVV10 single point with Bader charges (28 atoms, 64 k-points, spin-polarised): 7.9 min on 16 vCPUs (Intel Xeon)."]}}